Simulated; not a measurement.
{"formula": "Ca2Pd2Zn3", "space_group": "C2/m", "property": "electric field gradients and quadrupole couplings", "method": {"name": "r²SCAN", "program": "our DFT code", "known_error": "In our tests on 74 crystals, 83 quadrupole couplings of various elements lay typically 10% from the measured ones, and within 25% four times in five, though small ones can be far off."}, "notes": ["The gradients are for atoms at rest. Vzz is the tensor's principal value of largest size. A coupling is the size of eQVzz/h, for the isotope's tabulated quadrupole moment Q (Stone, IAEA, INDC(NDS)-0833, 2021). A site's number counts its element's sites in the structure's order.", "The gradient at Pd is what is left of large parts that cancel. In our repeats of gradients over 0.3 × 10²¹ V/m² that passed our other checks, our DFT code's and VASP's sizes differed by over a quarter at 3 of 36 sites of Pd and 12 of 55 of Pt."], "caution": "Some of these results are doubtful; see the notes after them.", "structure": {"cell": {"a": 10.24, "b": 4.149, "c": 7.108, "beta": 114.74}, "sites": [["Ca", "4i", 0.3606, 0, 0.234], ["Pd", "4i", 0.367, 0, 0.7975], ["Zn", "2a", 0, 0, 0], ["Zn", "4i", 0.146, 0, 0.4358]], "relaxed_in": "r²SCAN", "starting_structure": "a calculated one from the Alexandria database"}, "values": {"sites": {"Ca": {"Vzz_1e21_V_per_m2": -2.58, "asymmetry": 0.42, "isotope": "43Ca", "quadrupole_coupling_size_MHz": 2.54, "highest_NQR_line_MHz": 0.535}, "Pd": {"Vzz_1e21_V_per_m2": 10.6, "asymmetry": 0.57, "isotope": "105Pd", "quadrupole_coupling_size_MHz": 169, "highest_NQR_line_MHz": 48.0}, "Zn1": {"Vzz_1e21_V_per_m2": 8.48, "asymmetry": 0.28, "Vzz_axis": "at 90° to its shortest bond (to Pd)", "isotope": "67Zn", "quadrupole_coupling_size_MHz": 25.0, "highest_NQR_line_MHz": 7.39}, "Zn2": {"Vzz_1e21_V_per_m2": 4.4, "asymmetry": 0.74, "Vzz_axis": "at 71° to its shortest bond (to Pd)", "isotope": "67Zn", "quadrupole_coupling_size_MHz": 13.0, "highest_NQR_line_MHz": 3.58}}}, "ground_state": {"method": "r²SCAN", "program": "our DFT code", "energy_above_hull_meV_per_atom": 12, "magnetic_order": "none"}, "notes_on_the_results": {"notes": ["At Ca and Pd, a coarser mesh of k-points may change the gradient by up to a quarter, or by 0.04 × 10²¹ V/m² where it is small."]}, "run_times": {"this_property": ["Our DFT code, r²SCAN single point with electric field gradients, 2 runs (7 atoms): 20 s (1,470 k-points) and 24 s (2,916 k-points) on 16 vCPUs (AMD EPYC)."]}}